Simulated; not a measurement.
{"formula": "KLi6SbO6", "space_group": "R-3m", "property": "effective masses", "method": {"name": "r²SCAN without spin–orbit coupling or phonons, as the bare bands' conductivity masses, averaged over each edge's carriers at 300 K", "program": "The DFT code and BoltzTraP2 26.3.1", "known_error": "In our tests against HSE06 with spin–orbit coupling, r²SCAN's mean masses were 8% off for the electrons of 12 semiconductors and 13% off for the holes of nine, which were mostly too light."}, "notes": ["A carrier's mass is the harmonic mean over directions.", "The distance to the next band is the least at one k-point, among the states within 0.1 eV of the edge.", "The remaining notes are on the crystal's structure and ground state.", "The gap in r²SCAN is typically 20 to 30% too narrow, by our tests."], "structure": {"cell": {"a": 8.23, "c": 7.139}, "sites": [["K", "3a", 0, 0, 0], ["Li", "18g", 0.3435, 0, 0.5], ["Sb", "3b", 0, 0, 0.5], ["O", "18h", 0.1182, 0.8818, 0.655]], "relaxed_in": "r²SCAN", "starting_structure": "a calculated one, made by putting other elements into a structure from the Materials Project or the Crystallography Open Database and relaxing it with the learned potential PET-OMat"}, "values": {"electron_mass_mₑ": 0.53, "electron_masses_by_direction_mₑ": {"in the ab plane": 0.49, "along c": 0.62}, "electron_density_of_states_mass_mₑ": 0.52, "effective_density_of_conduction_states_at_300_K_per_cm3": 9.4e+18, "conduction_bottom_at": "Γ", "distance_to_the_next_conduction_band_eV": 3.29, "hole_mass_mₑ": 1.8, "hole_masses_by_direction_mₑ": {"in the ab plane": 1.4, "along c": 4.7}, "hole_density_of_states_mass_mₑ": 2.0, "effective_density_of_valence_states_at_300_K_per_cm3": 7.1e+19, "valence_top_at": "Γ", "distance_to_the_next_valence_band_eV": 0.36}, "ground_state": {"method": "r²SCAN", "program": "dft", "energy_above_hull_meV_per_atom": 0, "magnetic_order": "none"}, "run_times": {"this_property": ["r²SCAN single point with band energies, 3 runs (14 atoms, 80 k-points): from 6 s (bands at 3 k-points) to 13 s (bands at 71 k-points) on 4 vCPUs (Intel Xeon), summing to 30 s.", "r²SCAN single point with band energies, 3 runs (14 atoms, 80 k-points): from 9 s (bands at 320 k-points) to 15 s (bands at 187 k-points) on 16 vCPUs, summing to 33 s.", "BoltzTraP2, band interpolation and Boltzmann transport (14 atoms, 4 bands, 289 irreducible k-points): 16 s on 4 vCPUs (AMD EPYC).", "Together these used 12 vCPU-minutes."]}}